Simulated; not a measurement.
{"formula": "CoTi2O5", "space_group": "Cmcm", "property": "magnetic ground state among collinear orders", "method": {"name": "r²SCAN+U (U = 2.3 eV on Co and 1.4 eV on Ti)", "program": "dft", "known_error": "On oxides and halides with a U in our tests, it told rightly whether a magnet has a net moment or is an antiferromagnet in 158 of 184, missed measured ordered moments by 0.3 μB on average, and gave an order to 10 of 11 that really have none. Its competing phases and elements may have used one too. Put on one zero, their energies agreed within 0.13 meV per atom in nine of ten, but about one magnetic run in fifty ended in another state."}, "notes": ["The moments are spins alone, and a site's is that within a sphere whose radius is about 0.4 of its atom's shortest bond.", "In our tests on oxides, the gap in r²SCAN with a U missed measured ones by 0.5 eV on average, and was about as often too wide as too narrow."], "caution": "Some of these results are doubtful; see the notes after them.", "structure": {"cell": {"a": 3.725, "b": 9.754, "c": 10.114}, "sites": [["Co", "4c", 0, 0.1906, 0.25], ["Ti", "8f", 0, 0.1337, 0.5673], ["O", "4c", 0, 0.786, 0.25], ["O", "8f", 0, 0.0466, 0.1114], ["O", "8f", 0, 0.3137, 0.0599]], "relaxed_in": "r²SCAN+U (U = 2.3 eV on Co and 1.4 eV on Ti)", "starting_structure": "a calculated one from the Materials Project"}, "values": {"magnetic_order": "antiferromagnetic", "kind_of_order_is_decided_in_this_method": true, "net_moment_μB_per_formula_unit": 0.0, "site_moments_μB": {"Co": [2.54, -2.54]}, "list_of_orders": [{"order": "the ground state's order (spins opposed in all of the Co–Co pairs at 3.72 Å, half at 5.22 Å, half at 5.52 Å and all at 6.27 Å)", "energy_meV_per_magnetic_atom": -11.6}, {"order": "spins opposed in all of the Co–Co pairs at 3.72 Å, half at 5.22 Å, half at 5.52 Å and half at 6.27 Å", "energy_meV_per_magnetic_atom": -11.3}, {"order": "spins opposed in all of the Co–Co pairs at 3.72 Å, half at 5.22 Å, half at 5.52 Å and none at 6.27 Å", "energy_meV_per_magnetic_atom": -11.1}, {"order": "spins opposed in none of the Co–Co pairs at 3.72 Å, none at 5.22 Å, all at 5.52 Å and all at 6.27 Å", "energy_meV_per_magnetic_atom": -0.7}, {"order": "parallel spins", "energy_meV_per_magnetic_atom": 0}]}, "ground_state": {"method": "r²SCAN+U", "program": "dft", "energy_above_hull_meV_per_atom": 0}, "notes_on_the_results": {"notes": ["By their coarse meshes of k-points, the list's energies can be several meV off.", "Spins are opposed in all of the Co–Co pairs at 3.72 Å and in half at 5.22 Å. The spins form (110) layers 1.3 to 2.2 Å apart, two up and two down.", "This is the lowest state found from ten collinear starts. The list's distances and energies, per Co, are from rougher runs with fewer k-points, on the structure relaxed from parallel spins. With the two compared states relaxed and with the full k-points, this state lies 12.1 meV per Co below parallel spins. The list leaves out further states, from −0.3 up.", "The electrons with a U may settle in several states, and this is the lowest that a search found in this cell."]}}